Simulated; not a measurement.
{"formula": "ZnBeS2", "space_group": "Cm", "property": "effective masses", "method": {"name": "r²SCAN without spin–orbit coupling or phonons, as the bare bands' conductivity masses, averaged over each edge's carriers at 300 K", "program": "The DFT code and BoltzTraP2 26.3.1", "known_error": "In our tests against HSE06 with spin–orbit coupling, r²SCAN's mean masses were 8% off for the electrons of 12 semiconductors and 13% off for the holes of nine, which were mostly too light."}, "notes": ["A carrier's mass is the harmonic mean over directions.", "The distance to the next band is the least at one k-point, among the states within 0.1 eV of the edge.", "Coordinates of k are in the reciprocal axes of the conventional cell.", "The remaining notes are on the crystal's structure and ground state.", "The gap in r²SCAN is typically 20 to 30% too narrow, by our tests."], "structure": {"cell": {"a": 11.983, "b": 3.611, "c": 6.317, "beta": 99.55}, "sites": [["Zn", "2a", 0, 0, 0], ["Zn", "2a", 0.2434, 0, 0.7345], ["Be", "2a", 0.4926, 0, 0.4851], ["Be", "2a", 0.7488, 0, 0.2483], ["S", "2a", 0.1962, 0, 0.0763], ["S", "2a", 0.4392, 0, 0.7849], ["S", "2a", 0.6717, 0, 0.5272], ["S", "2a", 0.9284, 0, 0.3209]], "relaxed_in": "r²SCAN", "starting_structure": "a calculated one from the Alexandria database"}, "values": {"electron_mass_mₑ": 0.42, "electron_masses_by_direction_mₑ": {"at 11° from the normal to the ab plane": 0.34, "along b": 0.47, "at 11° from a": 0.5}, "electron_density_of_states_mass_mₑ": 0.75, "effective_density_of_conduction_states_at_300_K_per_cm3": 1.6e+19, "conduction_bottom_at": "zone-boundary point k = (0.5, 0.5, −0.5)", "distance_to_the_next_conduction_band_eV": 0.61, "hole_mass_mₑ": 0.61, "hole_masses_by_direction_mₑ": {"along b": 0.29, "at 24° from the normal to the ab plane": 0.83, "at 2° from [10−1]": 5.0}, "hole_density_of_states_mass_mₑ": 1.0, "effective_density_of_valence_states_at_300_K_per_cm3": 2.5e+19, "valence_top_at": "Γ", "distance_to_the_next_valence_band_eV": 0.1}, "ground_state": {"method": "r²SCAN", "program": "dft", "energy_above_hull_meV_per_atom": 23, "magnetic_order": "none"}, "run_times": {"this_property": ["r²SCAN single point with band energies (8 atoms, 80 k-points, bands at 121 k-points): 19 s on 4 vCPUs (AMD EPYC).", "r²SCAN single point with band energies, 4 runs (8 atoms, 80 k-points): from 8 s (bands at 301 k-points) to 13 s (bands at 320 k-points) on 16 vCPUs (AMD EPYC), summing to 41 s.", "BoltzTraP2, band interpolation and Boltzmann transport (8 atoms, 4 bands, 648 irreducible k-points): 7 s on 4 vCPUs (Intel Xeon).", "Together these used 13 vCPU-minutes."]}}